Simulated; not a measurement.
{"formula": "Li5Mn3O8", "space_group": "P1", "property": "electric field gradients and quadrupole couplings", "method": {"name": "r²SCAN+U (U = 1.7 eV on Mn)", "program": "dft", "known_error": "In our tests on 74 crystals, none a known magnet or with a U, 83 quadrupole couplings lay typically 10% from the measured ones, but small ones can be far off, and in four salts with nearly degenerate d orbitals Fe's Mössbauer splittings were mostly 1.6 to 3 times too large."}, "notes": ["The gradients are for atoms at rest. Vzz is the tensor's principal value of largest size. A coupling is the size of eQVzz/h, for the isotope's tabulated quadrupole moment Q (Stone, IAEA, INDC(NDS)-0833, 2021). A site's number counts its element's sites in the structure's order.", "The gradients are those of the magnetic state, whose order, uneven filling of the orbitals or slight distortion can give a site a gradient or an asymmetry that the structure's symmetry forbids. Where it makes a site's atoms differ, the largest is given. An NQR line leaves out the hyperfine field of that order, which would split it.", "The remaining notes are on the crystal's structure and ground state.", "In our tests on oxides, the gap in r²SCAN with a U missed measured ones by 0.5 eV on average, and was about as often too wide as too narrow.", "r²SCAN+U can choose the wrong magnetic order, or give one to a crystal that really has none."], "caution": "Some of these results are doubtful; see the notes after them.", "values": {"sites": {"Li1": {"Vzz_1e21_V_per_m2": -0.124, "asymmetry": 0.1, "isotope": "7Li", "quadrupole_coupling_size_MHz": 0.12, "highest_NQR_line_MHz": 0.06}, "Li2": {"Vzz_1e21_V_per_m2": 0.063, "asymmetry": 0.74, "isotope": "7Li", "quadrupole_coupling_size_MHz": 0.061, "highest_NQR_line_MHz": 0.033}, "Li3": {"Vzz_1e21_V_per_m2": 0.134, "asymmetry": 0.56, "isotope": "7Li", "quadrupole_coupling_size_MHz": 0.13, "highest_NQR_line_MHz": 0.068}, "Li4": {"Vzz_1e21_V_per_m2": -0.2, "asymmetry": 0.41, "isotope": "7Li", "quadrupole_coupling_size_MHz": 0.197, "highest_NQR_line_MHz": 0.101}, "Li5": {"Vzz_1e21_V_per_m2": 0.149, "asymmetry": 0.57, "isotope": "7Li", "quadrupole_coupling_size_MHz": 0.145, "highest_NQR_line_MHz": 0.076}, "Mn1": {"Vzz_1e21_V_per_m2": 1.95, "asymmetry": 0.31, "Vzz_axis": "at 15° to its shortest bond (to O)", "isotope": "55Mn", "quadrupole_coupling_size_MHz": 15.6, "highest_NQR_line_MHz": 4.59}, "Mn2": {"Vzz_1e21_V_per_m2": -3.88, "asymmetry": 0.2, "Vzz_axis": "towards a neighbouring O", "isotope": "55Mn", "quadrupole_coupling_size_MHz": 31.0, "highest_NQR_line_MHz": 9.22}, "Mn3": {"Vzz_1e21_V_per_m2": 3.18, "asymmetry": 0.8, "Vzz_axis": "towards a neighbouring O", "isotope": "55Mn", "quadrupole_coupling_size_MHz": 25.4, "highest_NQR_line_MHz": 6.93}, "O1": {"Vzz_1e21_V_per_m2": -6.4, "asymmetry": 0.47, "isotope": "17O", "quadrupole_coupling_size_MHz": 3.96, "highest_NQR_line_MHz": 1.14}, "O2": {"Vzz_1e21_V_per_m2": -7.07, "asymmetry": 0.5, "isotope": "17O", "quadrupole_coupling_size_MHz": 4.38, "highest_NQR_line_MHz": 1.26}, "O3": {"Vzz_1e21_V_per_m2": -2.68, "asymmetry": 0.61, "isotope": "17O", "quadrupole_coupling_size_MHz": 1.66, "highest_NQR_line_MHz": 0.468}, "O4": {"Vzz_1e21_V_per_m2": 7.45, "asymmetry": 0.48, "isotope": "17O", "quadrupole_coupling_size_MHz": 4.61, "highest_NQR_line_MHz": 1.33}, "O5": {"Vzz_1e21_V_per_m2": -7.21, "asymmetry": 0.78, "isotope": "17O", "quadrupole_coupling_size_MHz": 4.46, "highest_NQR_line_MHz": 1.22}, "O6": {"Vzz_1e21_V_per_m2": -7.4, "asymmetry": 0.37, "isotope": "17O", "quadrupole_coupling_size_MHz": 4.58, "highest_NQR_line_MHz": 1.34}, "O7": {"Vzz_1e21_V_per_m2": -7.79, "asymmetry": 0.54, "isotope": "17O", "quadrupole_coupling_size_MHz": 4.82, "highest_NQR_line_MHz": 1.38}, "O8": {"Vzz_1e21_V_per_m2": -5.38, "asymmetry": 0.48, "isotope": "17O", "quadrupole_coupling_size_MHz": 3.33, "highest_NQR_line_MHz": 0.958}}}, "structure": {"cell": {"a": 4.915, "b": 4.999, "c": 5.846, "alpha": 91.32, "beta": 91.3, "gamma": 108.51}, "sites": [["Li", "1a", 0, 0, 0], ["Li", "1a", -0.0009, 0.493, 0.7628], ["Li", "1a", 0.0022, 0.0053, 0.5312], ["Li", "1a", 0.4828, 0.9887, 0.7776], ["Li", "1a", 0.5112, 0.0043, 0.2616], ["Mn", "1a", 0.0061, 0.51, 0.2577], ["Mn", "1a", 0.5002, 0.5019, 0.5167], ["Mn", "1a", 0.5009, 0.499, 0.0037], ["O", "1a", 0.2515, 0.7334, 0.4949], ["O", "1a", 0.2535, 0.7212, 0.0289], ["O", "1a", 0.2658, 0.2902, 0.2543], ["O", "1a", 0.2664, 0.2533, 0.7848], ["O", "1a", 0.7126, 0.7245, 0.7727], ["O", "1a", 0.7522, 0.2805, 0.025], ["O", "1a", 0.7682, 0.2908, 0.4846], ["O", "1a", 0.7679, 0.7388, 0.2386]], "relaxed_in": "r²SCAN+U (U = 1.7 eV on Mn)", "starting_structure": "a calculated one from the Alexandria database"}, "ground_state": {"method": "r²SCAN+U", "program": "dft", "energy_above_hull_meV_per_atom": 30, "magnetic_order": "antiferromagnetic"}, "notes_on_the_results": {"notes": ["By Löwdin's projections, Mn1's d orbitals hold 5.00 electrons, and dxy + dx²−y² − (dxz + dyz)/2 − dz² is +0.04, with z along the axis of Vzz; Mn2's d orbitals hold 5.08 electrons, and dxy + dx²−y² − (dxz + dyz)/2 − dz² is −0.40, with z along the axis of Vzz; Mn3's d orbitals hold 5.01 electrons, and dxy + dx²−y² − (dxz + dyz)/2 − dz² is +0.04, with z along the axis of Vzz. These counts move charge from anions to cations, so they compare only between sites with like neighbours, and to about 0.03 electron. A positive imbalance makes Vzz more positive, but uneven p orbitals, which aren't counted, often outweigh it.", "Where the asymmetry is near 1, Vzz's sign and axis say little.", "The remaining notes are on the crystal's structure and ground state.", "The electrons with a U may settle in several states, and this is the lowest that a search found in this cell."]}, "run_times": {"this_property": ["r²SCAN+U single point with electric field gradients (32 atoms, 160 k-points, spin-polarised): 1.9 min on 16 vCPUs (Intel Xeon).", "r²SCAN+U single point (32 atoms, 160 k-points, spin-polarised): 89 s on 16 vCPUs (AMD EPYC).", "Together these used 55 vCPU-minutes."]}}